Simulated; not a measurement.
{"material": "amorphous Sb₁₅Te₈₅", "family": "selector and phase-change alloys", "design": {"base": "Te", "second": "Sb", "second_percent": 15, "third": null, "third_percent": 0, "fourth": null, "fourth_percent": 0}, "nominal_atomic_percent": {"Sb": 15.0, "Te": 85.0}, "method": "One cell of this glass. A learned potential (a NEP) made a melt of about 100 atoms at 1400 K. The DFT code then cooled it on r²SCAN+rVV10's own forces, from 1200 to 300 K at 14 K/ps under 0.3 GPa, at Γ, with large-core PAW datasets, a cutoff of 300 eV, a smearing of 0.15 eV, steps of 12 fs and a loose convergence of the electrons. It then relaxed the atoms and the volume at 0 K, with its usual datasets. One cell's values scatter about the glass's. The load was chosen to bring six trial glasses near their measured densities when a learned potential cooled them. So fast a quench leaves more disorder than a real glass has, and the composition may really crystallise or unmix. The DFT code calculated the cells in r²SCAN+rVV10 at Γ, without spin. A cell counts as relaxed if no force is over 0.15 eV/Å. A learned potential proposes how the ions follow a strain or a field, and directions in which it slides are pinned. That can leave one cell's modulus a fifth too high. The moduli are Voigt's averages, an upper bound. Neighbours are counted within 0.4 Å of the sum of their covalent radii but not across four-membered rings, and their means are over the atoms. The mean bond length averages each kind of bond's median. The formation energy is from the elements' crystals, in the same build and at the same cutoff but on their own k-meshes, with no correction. The electrons' responses are plain r²SCAN's. ε∞ and the Born charges are by perturbation theory, on a shifted 2×2×2 mesh. The spectrum is the DFT code's, of independent electrons on a 2×2×2 mesh, with the empty bands raised by HSE06's shift. Tauc's line is fitted where α is 100,000 to 400,000 per cm. The index is at 1550 nm, from that spectrum alone. The index leaves out the defects' absorption, below the Tauc gap or under 0.25 eV in r²SCAN. From that cut up to the foot of the range of Tauc's fit, or to 0.2 eV above the cut if that is higher, ε₂ is capped by a curve of Tauc's form, (1 − cut/E)², which is scaled to meet the spectrum there, so that ε₂ falls to zero with no step. That shape is a choice. The cut, and the share of ε₂ that the cap keeps, are the whole glass's. A nearly gapless cell's index can be a fifth from the others'. In plain r²SCAN this cell's gap is 0.53 eV at Γ, but 0.41 eV on the spectrum's mesh, so a gap at Γ overstates its band gap.", "check_against_measurements": "None of these values has been checked against measurements.", "atoms_in_the_cell": {"Sb": 14, "Te": 83}, "density_g_per_cm3": 5.651, "youngs_modulus_gpa": null, "mean_coordination": 2.289, "mean_bond_length_angstrom": 2.839, "formation_energy_ev_per_atom": 0.084, "static_dielectric_constant": 29.547, "refractive_index": 4.626, "tauc_gap_ev": 0.782, "bulk_modulus_gpa": null, "shear_modulus_gpa": null, "electronic_dielectric_constant": 17.954, "hse06_gap_between_levels_at_gamma_ev": 0.774, "failures": [], "structure_relaxed_by_dft": {"cubic_cell_side_angstrom": 15.345, "positions_angstrom": {"Sb": [[11.831, 3.115, 9.88], [3.355, 4.648, 12.705], [13.869, 6.318, 6.388], [10.613, 15.198, 15.031], [12.586, 9.551, 8.682], [5.871, 14.994, 3.776], [7.144, 12.601, 6.041], [12.323, 1.795, 2.869], [3.104, 1.884, 5.759], [11.016, 14.181, 6.186], [13.31, 14.264, 9.304], [10.899, 10.456, 12.742], [4.751, 0.209, 1.166], [15.214, 3.658, 14.034]], "Te": [[9.208, 2.087, 9.454], [6.384, 0.571, 7.739], [9.128, 15.187, 2.908], [14.735, 3.354, 3.067], [7.447, 14.593, 10.564], [5.839, 13.009, 1.664], [4.341, 3.998, 9.326], [2.934, 12.784, 8.192], [7.241, 4.63, 2.685], [3.251, 14.468, 4.852], [12.777, 6.531, 8.99], [7.991, 8.862, 7.642], [11.594, 7.826, 14.337], [1.994, 7.049, 12.011], [11.535, 6.728, 3.24], [0.185, 3.401, 7.609], [2.481, 8.015, 0.721], [14.104, 10.167, 15.297], [8.885, 7.684, 13.998], [13.532, 14.924, 4.303], [5.598, 3.353, 15.205], [2.953, 3.174, 3.218], [10.806, 12.462, 0.357], [2.335, 12.293, 0.005], [13.077, 1.363, 11.787], [9.049, 12.888, 8.105], [0.719, 8.936, 7.733], [5.863, 2.406, 5.66], [8.516, 6.333, 4.475], [8.849, 12.144, 13.639], [14.869, 4.691, 10.103], [1.438, 10.4, 5.536], [0.635, 15.159, 9.131], [7.565, 9.897, 5.106], [2.054, 0.048, 2.072], [13.267, 12.251, 7.333], [13.137, 0.843, 0.326], [9.593, 4.888, 6.606], [4.035, 1.212, 9.094], [13.037, 12.166, 11.93], [6.015, 5.682, 13.586], [10.12, 9.509, 10.196], [1.121, 10.28, 13.897], [7.612, 3.7, 11.16], [11.07, 14.852, 12.239], [4.274, 7.449, 9.529], [4.958, 9.573, 13.751], [8.092, 8.759, 1.169], [1.102, 2.707, 11.67], [7.433, 1.419, 14.497], [14.762, 6.323, 12.795], [0.279, 14.335, 13.526], [8.995, 6.022, 10.556], [4.695, 6.84, 1.983], [6.103, 8.32, 11.539], [2.175, 4.649, 15.314], [12.611, 1.015, 7.485], [11.997, 8.316, 5.6], [9.508, 1.246, 5.282], [9.361, 3.065, 1.83], [6.708, 11.839, 10.843], [3.883, 10.386, 1.471], [1.209, 11.035, 9.659], [12.088, 5.276, 0.257], [10.007, 3.816, 14.451], [4.179, 9.903, 5.37], [14.064, 9.628, 11.12], [1.672, 1.087, 14.707], [9.407, 12.628, 4.023], [5.799, 0.712, 12.27], [12.056, 4.209, 5.578], [13.662, 13.194, 2.081], [15.237, 9.452, 2.436], [1.872, 13.788, 11.255], [3.768, 5.683, 4.31], [4.756, 12.241, 12.854], [2.507, 4.902, 7.361], [13.202, 10.925, 3.731], [14.439, 6.205, 2.822], [5.064, 11.016, 7.892], [11.267, 5.127, 11.868], [10.507, 9.34, 2.224], [6.402, 6.647, 7.912]]}}, "notes_on_the_results": {"why_null": "Values of youngs_modulus_gpa, bulk_modulus_gpa and shear_modulus_gpa that aren't known to be sound are left out."}, "run_times": ["melt and quench on a learned NEP in LAMMPS, and an anneal on PET-MAD-S 1.6, of which only 4 hot melts are used here, 6 runs (97 to 104 atoms): 922 to 1,337 s each on 4 vCPUs (AMD EPYC).", "r²SCAN+rVV10 dynamics in the DFT code, for one of a quench's four stages, 16 runs (97 to 104 atoms): 2,025 to 8,297 s each on 16 vCPUs (AMD EPYC, Intel Xeon).", "r²SCAN+rVV10 relaxation, 4 runs (97 to 104 atoms): 133 to 480 s each on 8 vCPUs (AMD EPYC, Intel Xeon).", "r²SCAN+rVV10 elastic constants in the DFT code, with the ions' moves proposed by the learned potential PET-MAD-S 1.6, 4 runs (97 to 104 atoms): 183 to 618 s each on 16 vCPUs (AMD EPYC, Intel Xeon).", "r²SCAN optical spectrum and HSE06 levels in the DFT code, 4 runs (97 to 104 atoms): 208 to 455 s each on 16 vCPUs (Intel Xeon).", "r²SCAN response to a field in the DFT code, 3 runs (97 to 104 atoms): 420 to 1,910 s each on 16 vCPUs (AMD EPYC, Intel Xeon).", "r²SCAN+rVV10 force constants in the DFT code, along moves proposed by the learned potential PET-MAD-S 1.6, 3 runs (97 to 104 atoms): 126 to 205 s each on 16 vCPUs (AMD EPYC, Intel Xeon)."]}